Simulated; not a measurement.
{"material": "amorphous In₆₇Zn₃₃ oxide", "family": "amorphous oxide semiconductors", "design": {"base": "In", "second": "Zn", "second_percent": 33, "third": null, "third_percent": 0, "fourth": null, "fourth_percent": 0}, "nominal_atomic_percent": {"In": 28.69, "O": 57.17, "Zn": 14.13}, "method": "One cell of this glass, which learned potentials quenched from the melt and DFT then relaxed. One cell's values scatter about the glass's. Springs kept the hot anions from pairing. So fast a quench leaves more disorder than a real glass has, and the composition may really crystallise or unmix. VASP then calculated the cells in r²SCAN+rVV10 at one k-point, without spin. A cell counts as relaxed if no force is over 0.15 eV/Å. A learned potential proposes how the ions follow a strain or a field, and directions in which it slides are pinned. That can leave one cell's modulus a fifth too high. The moduli are Voigt's averages, an upper bound. Neighbours are counted within 1.32 times the cation's usual distance to its three nearest anions, and their means are over the cations. The mean bond length averages each kind of bond's median. The formation energy is from the elements' crystals and molecules, whose runs had their own cutoff and k-meshes, with no correction. The electrons' responses are plain r²SCAN's. ε∞ is from our DFT code, by perturbation theory on a 3×3×3 mesh, with the cells as VASP had relaxed them. The ions' part of κ is VASP's, with Born charges from a finite field at one k-point. The spectrum is VASP's, of independent electrons on a 3×3×3 mesh, with the empty bands raised by HSE06's shift. Tauc's line is fitted where α is 30,000 to 200,000 per cm, and no gap is given where it ends well below the cells' lowest transitions. The index is at 633 nm, from our DFT code's ε∞, with that spectrum's dispersion.", "check_against_measurements": {"summary": "Against measurements on dense films and bulk glasses of oxides and oxynitrides, this method's mean error, and its root-mean-square error in a change, were: density 1% low and 5% (45 cases); Young's modulus 18% low and 21% (29 cases); index 1% high and 3% (34 cases); dielectric constant κ 3% low and 37% (76 cases); Tauc gap 13% low and 23% (31 cases, and 1 with no value). Over amorphous materials of all sorts, they were 1% high and 2% for 50 bond lengths, and 1% high and 13% for 53 coordination numbers. No formation energy or thermal conductivity was compared. Those cases had ε∞ from VASP's finite field at one k-point, so the index and κ with our DFT code's ε∞ haven't been compared with measurements.", "properties": {"density": {"bar": "met", "least_change_taken_as_resolved": "12%"}, "Young's modulus": {"bar": "missed, with an error in a change of 21% (23% among films), against a bar of 11% and 64% for predicting no change", "least_change_taken_as_resolved": "26%"}, "refractive index": {"bar": "missed, with an error in a change of 4.1% among films, against a bar of 3.5% and 19% for predicting no change", "least_change_taken_as_resolved": "7%"}, "dielectric constant κ": {"bar": "missed, with an error in a change of 37% (45% among films), against a bar of 15% and 90% for predicting no change", "least_change_taken_as_resolved": "57%"}, "mean bond length": {"bar": "missed, with an error in a change of 2.7% among films, against a bar of 2% and 22% for predicting no change", "least_change_taken_as_resolved": "4%"}, "mean coordination number": {"bar": "missed, with an error in a change of 13% (15% among films), against a bar of 10% and 69% for predicting no change", "least_change_taken_as_resolved": "17%"}}}, "atoms_in_the_cell": {"In": 28, "O": 56, "Zn": 14}, "density_g_per_cm3": 6.402, "youngs_modulus_gpa": 94.71, "mean_coordination": 4.976, "mean_bond_length_angstrom": 2.102, "formation_energy_ev_per_atom": -1.708, "static_dielectric_constant": 14.81, "refractive_index": 2.183, "bulk_modulus_gpa": 97.247, "shear_modulus_gpa": 35.401, "electronic_dielectric_constant": 4.418, "hse06_gap_between_levels_at_gamma_ev": 1.987, "failures": [], "structure_from_the_learned_potential": {"cubic_cell_side_angstrom": 10.946, "positions_angstrom": {"In": [[8.545, 10.784, 3.349], [2.307, 7.748, 2.226], [2.347, 0.654, 9.346], [9.973, 1.464, 8.789], [2.383, 5.083, 4.686], [1.994, 5.746, 7.665], [0.072, 0.652, 0.965], [7.972, 4.382, 3.685], [9.187, 8.958, 9.13], [4.721, 7.321, 4.966], [5.464, 4.284, 5.754], [9.948, 10.288, 6.381], [4.526, 0.991, 6.432], [9.929, 7.581, 3.922], [6.812, 7.809, 2.132], [1.862, 3.587, 10.652], [7.135, 3.749, 8.697], [1.322, 2.034, 6.508], [10.43, 5.046, 6.171], [1.516, 8.571, 9.832], [8.129, 2.599, 0.834], [4.277, 8.772, 7.749], [4.821, 4.972, 2.562], [9.828, 5.862, 9.889], [10.702, 5.055, 2.086], [7.677, 6.924, 6.886], [2.715, 2.528, 2.783], [4.545, 10.255, 3.031]], "O": [[0.209, 9.255, 5.028], [3.989, 3.66, 4.146], [5.333, 0.375, 4.683], [7.341, 0.941, 2.148], [0.485, 7.017, 2.639], [5.046, 7.641, 9.401], [3.467, 8.876, 5.785], [2.845, 7.637, 0.257], [9.386, 1.198, 10.785], [3.579, 3.874, 1.237], [1.565, 1.512, 4.404], [6.124, 5.662, 4.195], [1.136, 4.053, 3.337], [0.36, 4.97, 0.15], [2.657, 0.67, 7.206], [8.464, 9.02, 7.074], [8.421, 4.235, 10.319], [7.137, 4.878, 6.974], [1.236, 10.441, 10.745], [0.94, 2.259, 8.985], [2.139, 7.826, 7.971], [7.81, 7.054, 0.489], [3.859, 5.709, 6.24], [8.002, 1.928, 8.008], [10.854, 5.356, 8.147], [1.382, 2.173, 1.203], [3.516, 2.218, 9.984], [5.663, 10.617, 7.569], [6.666, 3.866, 1.89], [8.523, 8.804, 3.01], [8.272, 6.956, 8.856], [10.497, 0.432, 2.96], [9.555, 3.531, 5.059], [5.036, 2.843, 7.255], [5.54, 9.553, 1.197], [3.414, 6.478, 3.435], [5.312, 6.423, 1.163], [10.58, 7.834, 10.154], [5.623, 4.524, 9.894], [3.413, 9.824, 9.384], [1.513, 4.026, 6.362], [5.984, 8.042, 6.514], [8.969, 5.954, 2.841], [6.886, 2.891, 4.769], [6.463, 1.678, 10.537], [8.204, 0.166, 5.346], [2.925, 4.981, 9.361], [4.446, 1.348, 2.224], [7.447, 9.84, 9.909], [9.47, 3.225, 2.341], [10.306, 1.421, 6.597], [5.7, 8.621, 3.677], [9.152, 6.551, 5.533], [1.068, 6.467, 5.638], [10.562, 10.37, 8.416], [2.539, 9.708, 2.865]], "Zn": [[4.224, 6.095, 10.425], [6.89, 5.293, 0.395], [6.781, 10.867, 0.533], [1.184, 10.598, 3.909], [4.349, 8.914, 10.824], [10.749, 2.515, 3.725], [5.963, 1.856, 3.421], [6.823, 9.845, 6.126], [6.834, 7.791, 9.962], [4.219, 3.605, 8.808], [8.37, 2.136, 5.958], [6.782, 0.534, 8.886], [1.669, 8.288, 6.015], [4.826, 2.416, 0.497]]}}, "structure_relaxed_by_dft": {"cubic_cell_side_angstrom": 10.924, "positions_angstrom": {"In": [[8.534, 10.767, 3.333], [2.313, 7.72, 2.208], [2.348, 0.653, 9.338], [9.954, 1.461, 8.772], [2.371, 5.074, 4.691], [1.976, 5.747, 7.663], [0.069, 0.649, 0.973], [7.956, 4.381, 3.685], [9.177, 8.944, 9.104], [4.715, 7.318, 4.952], [5.45, 4.286, 5.751], [9.928, 10.278, 6.364], [4.521, 0.999, 6.402], [9.931, 7.563, 3.925], [6.844, 7.757, 2.144], [1.847, 3.578, 10.632], [7.096, 3.715, 8.677], [1.33, 2.034, 6.498], [10.39, 5.03, 6.174], [1.507, 8.569, 9.809], [8.109, 2.589, 0.827], [4.268, 8.763, 7.73], [4.809, 4.964, 2.562], [9.777, 5.864, 9.894], [10.673, 5.041, 2.087], [7.654, 6.92, 6.868], [2.703, 2.524, 2.784], [4.559, 10.232, 3.011]], "O": [[0.202, 9.241, 5.009], [3.983, 3.648, 4.157], [5.357, 0.355, 4.672], [7.324, 0.941, 2.135], [0.492, 6.993, 2.624], [5.029, 7.617, 9.371], [3.462, 8.879, 5.757], [2.834, 7.599, 0.237], [9.363, 1.185, 10.762], [3.551, 3.886, 1.246], [1.605, 1.5, 4.408], [6.118, 5.665, 4.188], [1.119, 4.041, 3.351], [0.332, 4.943, 0.146], [2.669, 0.682, 7.208], [8.448, 9.006, 7.05], [8.396, 4.203, 10.288], [7.128, 4.868, 6.968], [1.257, 10.422, 10.756], [0.936, 2.26, 8.979], [2.126, 7.821, 7.947], [7.821, 7.011, 0.475], [3.851, 5.707, 6.24], [7.988, 1.917, 7.983], [10.812, 5.36, 8.149], [1.367, 2.177, 1.209], [3.504, 2.219, 9.983], [5.641, 10.596, 7.538], [6.63, 3.838, 1.892], [8.545, 8.791, 2.973], [8.256, 6.948, 8.833], [10.487, 0.458, 2.977], [9.529, 3.522, 5.045], [5.05, 2.84, 7.256], [5.543, 9.522, 1.197], [3.411, 6.46, 3.435], [5.309, 6.425, 1.175], [10.557, 7.825, 10.154], [5.597, 4.51, 9.879], [3.416, 9.807, 9.366], [1.51, 4.027, 6.371], [5.96, 8.029, 6.503], [8.925, 5.962, 2.822], [6.858, 2.896, 4.768], [6.455, 1.686, 10.498], [8.197, 0.175, 5.325], [2.9, 4.967, 9.346], [4.428, 1.346, 2.224], [7.436, 9.816, 9.882], [9.435, 3.224, 2.336], [10.296, 1.425, 6.589], [5.73, 8.606, 3.677], [9.109, 6.521, 5.504], [1.034, 6.462, 5.605], [10.572, 10.345, 8.402], [2.554, 9.678, 2.848]], "Zn": [[4.207, 6.079, 10.405], [6.867, 5.271, 0.386], [6.781, 10.837, 0.522], [1.209, 10.572, 3.905], [4.349, 8.887, 10.807], [10.721, 2.492, 3.718], [5.953, 1.864, 3.407], [6.792, 9.834, 6.063], [6.815, 7.763, 9.938], [4.188, 3.594, 8.786], [8.342, 2.131, 5.944], [6.759, 0.52, 8.853], [1.664, 8.273, 5.991], [4.827, 2.424, 0.5]]}}, "run_times": ["r²SCAN response to a field in our DFT code, 4 runs (98 to 103 atoms): 27 to 32 s each on one H100."]}